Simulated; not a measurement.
{"fragment": "SiClF", "formula": "SiClF", "face": "TaSi₂(10-12)", "about": "Part of a network of reactions for the thermal atomic layer deposition of TaSi2 on itself. The slab was cut from the crystal at rev-vdW-DF2's lattice (a = 4.800, c = 6.586 Å), and is 7.6 Å thick, with its lowest 52% of atoms held and Si outermost. In rev-vdW-DF2 it had the lowest surface energy of 24 endings of 6 low-index faces that aren't polar, each in its smallest cell, at chemical potentials midway between those of the film's equilibria with its two neighbouring solids. In rev-vdW-DF2's tests of this slab with Cl, CO and an adatom, a finer k-mesh than the energies' moved an energy of adsorption by up to 0.009 eV (0.6%), a wider cell (where the site was the same) by 0.01 eV (0.7%), and more held layers by 0.06 eV (3.8%), where the percentages are of those energies' mean size.", "method": "Plane-wave PAW DFT. rev-vdW-DF2 made the structures and vibrations, from starts that learned potentials proposed, and r²SCAN+rVV10, optB88-vdW and RPBE are single points on those structures. optB88-vdW is close kin to rev-vdW-DF2, so their agreement shows little, and RPBE has no dispersion, so it binds large fragments too weakly. A star marks what is adsorbed. Each fragment is alone in its cell on a clean face, where a film that grows is crowded and rough. Energies are electronic, with no zero-point energy unless they say so. The slab is Ta27Si60, with its lowest 45 atoms held, in a cell of 1.53 nm² by 25 Å, with a dipole correction. Its k-mesh is 2×2 shifted for structures and 3×3 shifted for energies, which are extrapolated from a Gaussian smearing of 0.2 eV. Each energy had a search for lower electronic states. rev-vdW-DF2's also tested for a magnet, and the other methods have spin only where it found one. Free molecules and solids were relaxed in rev-vdW-DF2 too, in cells and meshes of their own, and each method has one cutoff for them and the slab. Atoms count as bonded within 1.22 times the sum of their covalent radii plus 0.1 Å, and hollows of different stacking aren't told apart. Wavenumbers are with the slab held still, so by the reduced mass the stretch of a bond to one of its atoms is too low, by up to about half where that atom is much the lighter.", "search": "The learned potential PET-MAD relaxed 112 starts, which were made by docking it at random sites. It then tried 64 changes to the lowest. Another learned potential relaxed 144 more starts. DFT relaxed 6 of the proposed structures.", "known_errors": ["Against 9 binding energies of H, O and small molecules on Ru, Rh and Ir, derived from measurements, the mean absolute error was 0.33 eV (29% of the mean size) in rev-vdW-DF2, 0.49 (43%) in r²SCAN+rVV10, 0.33 (29%) in optB88-vdW and 0.29 (25%) in RPBE. In rev-vdW-DF2, all of them were too strong. RPBE's error is mostly that of NH₃ and two alkanes, which it binds too weakly or not at all. In rev-vdW-DF2, 7 differences between them of over 0.2 eV (0.61 on average) were 25% off, and 100% had the right sign. So rev-vdW-DF2 missed our pass mark (0.2 eV and 25%, with differences under 50% off and 85% right in sign). Trends between faces are barely tested. No measured case had a halogen, a precursor or a large ligand, or was on Mo or a compound.", "A random 75 early fragments were searched again, about three times as hard and from another seed. In rev-vdW-DF2 that found a state over 0.1 eV lower (3% of a mean formation energy) in 6 of them, by at most 0.8 eV. The larger ones among them had had about 50 to 65 starts on PET-MAD, where later ones have 112."], "first_starts_that_became_something_else_on_PET-MAD": {"SiF* + Cl*": 11, "SiCl* + F*": 3, "Cl* + F* + Si*": 2}, "formation_energy_eV": {"reaction": "HF(g) + SiH4(g) + HCl(g) → SiClF* + 3 H2(g)", "rev-vdW-DF2": -2.5, "r²SCAN+rVV10": -2.58, "optB88-vdW": -2.54, "RPBE": -1.82, "range": "0.76 eV, 32% of their mean size (0.08 eV without RPBE)", "signs": "agree"}, "in_rev-vdW-DF2": {"bonded": "Si to 1 Si and 1 Ta", "bonds_to_the_slab_Å": {"Si2–Ta(s)": [2.51], "Si2–Si(s)": [2.59]}, "own_bonds_Å": {"F1–Si2": 1.61, "Si2–Cl3": 2.07}, "bader_charge_e": -0.19, "bader_charges_e": {"F1": -0.86, "Si2": 1.4, "Cl3": -0.73}, "work_function_eV": {"clean": 4.94, "with_it": 5.07}, "d_band_centre_of_the_bonded_atoms_when_clean_eV": 0.62, "largest_move_of_a_slab_atom_Å": 0.12, "wavenumbers_cm-1": "26 52 73 122 176 194 288 526 827", "poses_and_their_eV_above_it_on_the_structures_mesh": [["Si to 1 Si and 1 Ta", 0.0], ["Si to 1 Si and 1 Ta", 0.02], ["Si to 1 Si and 1 Ta; Cl to 1 Ta", 0.11]], "structure_Å": "F1 0.00 0.00 2.51; Si2 0.76 -1.13 1.65; Cl3 1.09 -2.62 3.05; Ta(s) 1.52 -1.01 -0.75; Si(s) -0.89 -2.24 -0.02"}, "run_times": ["a search for a fragment's poses with the learned potential PET-MAD (90 atoms): 401 s on 16 vCPUs (AMD EPYC).", "relaxations with a learned potential, and not DFT (90 atoms): 22 s on one shared H100.", "rev-vdW-DF2 relaxation of a slab, 7 runs (87 to 90 atoms): 36 to 353 s each on 16 vCPUs (AMD EPYC, Intel Xeon).", "rev-vdW-DF2 single point on a slab, with a search for lower electronic states, 3 runs (87 to 90 atoms): 24 to 418 s each on 16 vCPUs (AMD EPYC).", "r²SCAN+rVV10 single point on a slab, with a search for lower electronic states, 2 runs (87 to 90 atoms): 135 to 278 s each on 16 vCPUs (AMD EPYC).", "optB88-vdW single point on a slab, with a search for lower electronic states, 2 runs (87 to 90 atoms): 43 to 105 s each on 16 vCPUs (AMD EPYC).", "RPBE single point on a slab, with a search for lower electronic states, 2 runs (87 to 90 atoms): 48 to 74 s each on 16 vCPUs (AMD EPYC).", "rev-vdW-DF2 force constants of an adsorbate by finite differences in the DFT code (90 atoms): 422 s on 16 vCPUs (AMD EPYC)."]}